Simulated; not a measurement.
{"formula": "La8Ti", "space_group": "I4/mmm", "property": "magnetic moments under pressure", "method": {"name": "r²SCAN, from cells of slightly less and more volume with the shape and atoms relaxed, at 0 K", "program": "dft", "known_error": "In our tests of r²SCAN on three strongly magnetic metals, the net moment's fall with pressure was within 12% of the measured one in two of them, but three times too small in YFe₂, and in 29 crystals whose d ln m/d ln V was 1 or more, another meta-GGA found no magnetic order in half, and typically differed by a factor of two in the rest."}, "notes": ["The remaining notes are on the crystal's structure and ground state.", "r²SCAN can give a metal moments that are too large, or that the real one lacks, and can choose the wrong order."], "structure": {"cell": {"a": 10.931, "c": 5.227}, "sites": [["La", "8h", 0.3386, 0.3386, 0], ["La", "8i", 0.3269, 0, 0], ["Ti", "2a", 0, 0, 0]], "relaxed_in": "r²SCAN", "starting_structure": "a guess, made by putting other elements into a known structure and scaling its cell"}, "values": {"log_moment_slope_with_log_volume": 1.47, "hydrostatic_bulk_modulus_GPa": 25.9}, "ground_state": {"method": "r²SCAN", "program": "dft", "energy_above_hull_meV_per_atom": 92, "magnetic_order": "ferromagnetic"}, "notes_on_the_results": {"notes": ["With 2% less and more volume (steps of 0.02 in ln V), and the shape and atoms relaxed, in the same magnetic order, the pressure changes by +0.53 and −0.51 GPa, which is a bulk modulus of 25.9 GPa. Each 1% of volume changes a by 0.32% and c by 0.35%.", "The integral of the spin density's size, which is 0.74 μB per atom, changes by −2.95% when squeezed and by +2.95% when stretched, so d ln m/d ln V is 1.47. The net moment changes by +0.017 and −0.025 μB per formula unit."]}, "run_times": {"this_property": ["r²SCAN relaxation in a fixed cell, 5 runs (9 atoms, 320 k-points, spin-polarised): from 25 s (1 step) to 52 s (4 steps) on 16 vCPUs, summing to 3.2 min."]}}